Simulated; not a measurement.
{"formula": "Sc4Rh12P", "space_group": "Im-3m", "property": "optical response and colour of a metal", "method": {"name": "r²SCAN", "program": "dft", "known_error": "In our tests on 21 metals, its reflectance near 633 nm missed the measured one by 4 percentage points in the median, but by 19 to 28 in copper, TiN and AuAl₂, and in an earlier test by 38 in VN."}, "notes": ["The spectrum is that of independent particles, without local fields or spin–orbit coupling. The free electrons' damping isn't calculated, but taken as 0.1 eV. The transitions between bands are smeared by 0.1 eV, and their lifetimes, which would smooth peaks and dips, are left out.", "A reflectance is a flat surface's at normal incidence, and the colour is that of its mirror reflection in daylight. They and ε are means over polarisations. The film is free-standing and has that mean ε, and the sunlight is AM1.5G. The sphere is far smaller than the wavelength, and a value for a range is a mean over photon energy. The dip is the lowest clear local minimum from 390 to 750 nm, and its place is only rough.", "The lowest plasmon is taken as the first energy at which ε₁ rises through zero with an ε₂ under 2, or under 5 if that zero is sharp. The strongest peak of energy loss can lie far higher. Over 8 eV ε₁ often grazes zero, so the plasmon can be many eV wide, and another zero could have counted. Its energy hasn't been tested against measurement."], "structure": {"cell": {"a": 7.983}, "sites": [["Sc", "8c", 0.25, 0.25, 0.25], ["Rh", "12d", 0.25, 0, 0.5], ["Rh", "12e", 0.2747, 0, 0], ["P", "2a", 0, 0, 0]], "relaxed_in": "r²SCAN", "starting_structure": "a guess, made by putting other elements into another crystal's structure, and relaxing or resizing it with learned potentials"}, "values": {"unscreened_plasma_energy_of_free_electrons_eV": 4.16, "lowest_plasmon_eV": 10.07, "interband_onset_eV": null, "reflectance_percent": {"450 nm": 52, "550 nm": 52, "633 nm": 59, "650 nm": 60}, "permittivity_at_633_nm": {"ε1": -4.7, "ε2": 21}, "dip_in_reflectance": {"wavelength_nm": 520, "reflectance_percent": 51}, "interband_ε2": {"0.5 eV": 87, "0.75 eV": 62, "1 eV": 57, "1.25 eV": 37, "1.5 eV": 28, "2 eV": 20, "3 eV": 21, "5 eV": 7.6}, "plasmonic_quality_−ε1/ε2_at_633_nm": 0.23, "colour_CIELAB": {"L*": 78, "a*": 4, "b*": 1, "C*": 4}, "sunlight_absorbed_by_an_opaque_piece_percent": 36, "daylight_through_a_10_nm_film_percent": 24, "absorption_of_a_small_sphere_in_water_um2_per_um3": {"400 to 700 nm": 13, "700 to 1350 nm": 4.2}, "mean_interband_ε2_from_800_to_2500_nm": 52}, "ground_state": {"method": "r²SCAN", "program": "dft", "energy_above_hull_meV_per_atom": 4, "magnetic_order": "none"}, "notes_on_the_results": {"notes": ["The mean ε₁ first rises through zero at 2.25 eV, but with an ε₂ of 18 that is too damped to count as a plasmon. The lowest zero that is sharp, or has little loss, is the plasmon at 10.07 eV.", "The mean ε₂ of the transitions between bands is already over 1 at 0.3 eV, the lowest energy that is looked at, so no onset is given. A clear window, in which it stays under 1 just above the plasmon, is looked for only where the plasmon lies under 5 eV.", "The absorption of a small sphere of it in water has no strong, clear peak between 0.5 and 5 eV, but rises to 64 μm² per μm³ by 5 eV. The sphere's plasmon needs ε₁ near −3.5 and a small ε₂."]}, "run_times": {"this_property": ["r²SCAN single point with independent-particle optics (17 atoms, 7×7×7 k-mesh, 287 bands, k·p interpolation between the k-points): 2.9 min on 4 vCPUs (Intel Xeon)."]}}